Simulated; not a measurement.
{"material": "Sn(100) on Ti-ended Ti₅Si₃(0001) (Mn₅Si₃ structure)", "family": "metal films on silicides and a germanide", "design": {"metal": "Sn(100)", "substrate": "Ti5Si3(0001):Ti"}, "interface": "Sn(100) on Ti-ended Ti₅Si₃(0001) (Mn₅Si₃ structure)", "metal_structure": "β-tin", "model": "A clean film on a clean face, at 0 K. It is strained to a common cell with at least six of its atoms to a layer, and never to a smaller one or a multiple of that, even where the two lattices match, so it usually meets the face at many different sites. The work of adhesion is the work to part them, or twice the metal's surface energy if that is less. The contact angle follows from it by the Young–Dupré equation.", "method": "r²SCAN+rVV10 with PAW at 450 eV, in the DFT code. The learned potential PET-MAD searched for the face's reconstruction and the film's placing, and DFT relaxed the lowest that it found, with the ceramic's lower half held and the film's outer layers rigid. There is no dipole correction. Each material's crystal and surface energy, and an insulator's band edges, were calculated once beforehand, and aren't among this design's timed runs.", "check_against_measurements": {"summary": "No measurement of wetting was found for these crystals, so the values are unchecked. On insulating oxides and halides, the same method's changes were 0.73 J/m² off, against 0.84 for predicting none.", "properties": {}}, "warnings": ["This face's ending names its highest atoms, or an ionic crystal's highest cation, which needn't make up its whole outer plane."], "caution": "Some of these results are doubtful; see the notes after them.", "work_of_adhesion_J_per_m2": 1.19, "work_to_part_J_per_m2": 2.47, "work_to_part_before_sides_relax_J_per_m2": 3.12, "work_to_part_by_PET_MAD_J_per_m2": 2.16, "given_back_as_sides_relax_J_per_m2": {"film": 0.39, "ceramic": 0.26}, "contact_angle_degrees": 0, "metal_surface_energy_J_per_m2": 0.59, "ceramic_surface_energy_mean_of_both_faces_J_per_m2": 2.35, "first_layer_above_highest_ceramic_atom_angstrom": 1.42, "first_layer_to_nearest_ceramic_atom": {"Sn–Ti": {"least_angstrom": 2.81, "mean_angstrom": 2.95, "film_atoms": 16, "film_atoms_near_the_least": 16, "near_means_within_angstrom": 0.35}, "Sn–Si": {"least_angstrom": 2.73, "mean_angstrom": 3.3, "film_atoms": 16, "film_atoms_near_the_least": 9, "near_means_within_angstrom": 0.35}}, "in_the_top_angstrom_of_a_cell_of_the_bare_face": "2 Ti", "area_angstrom2": 143.5, "film_principal_strains": [0.02, -0.05], "angle_as_laid_between_film_shortest_in_plane_bond_and_face_shortest_repeat_degrees": 16.1, "k_mesh": [3, 3, 1], "crystals": ["Ti₅Si₃ is indexed in P63/mcm, with a = 7.432 Å, c = 5.100 Å, as DFT relaxed it. It started from the Crystallography Open Database's entry 1541130, which PET-MAD relaxed first."], "structure_relaxed_by_PET_MAD": {"cell_angstrom": [[0.0, -12.872, 0.0], [11.148, -6.436, 0.0], [0.0, 0.0, 30.764]], "elements": ["Ti", "Ti", "Ti", "Ti", "Ti", "Ti", "Ti", "Ti", "Ti", "Si", "Si", "Si", "Si", "Si", "Si", "Si", "Si", "Si", "Ti", "Ti", "Ti", "Ti", "Ti", "Ti", "Ti", "Ti", "Ti", "Ti", "Ti", "Ti", "Ti", "Ti", "Ti", "Si", "Si", "Si", "Si", "Si", "Si", "Si", "Si", "Si", "Ti", "Ti", "Ti", "Ti", "Ti", "Ti", "Ti", "Ti", "Ti", "Ti", "Ti", "Ti", "Ti", "Ti", "Ti", "Si", "Si", "Si", "Si", "Si", "Si", "Si", "Si", "Si", "Ti", "Ti", "Ti", "Ti", "Ti", "Ti", "Ti", "Ti", "Ti", "Ti", "Ti", "Ti", "Ti", "Ti", "Ti", "Si", "Si", "Si", "Si", "Si", "Si", "Si", "Si", "Si", "Ti", "Ti", "Ti", "Ti", "Ti", "Ti", "Sn", "Sn", "Sn", "Sn", "Sn", "Sn", "Sn", "Sn", "Sn", "Sn", "Sn", "Sn", "Sn", "Sn", "Sn", "Sn", "Sn", "Sn", "Sn", "Sn", "Sn", "Sn", "Sn", "Sn", "Sn", "Sn", "Sn", "Sn", "Sn", "Sn", "Sn", "Sn", "Sn", "Sn", "Sn", "Sn", "Sn", "Sn", "Sn", "Sn", "Sn", "Sn", "Sn", "Sn", "Sn", "Sn", "Sn", "Sn", "Sn", "Sn", "Sn", "Sn", "Sn", "Sn", "Sn", "Sn", "Sn", "Sn", "Sn", "Sn", "Sn", "Sn", "Sn", "Sn"], "positions_angstrom": [[1.872, -12.871, 5.673], [9.304, -12.871, 5.673], [5.588, -6.435, 5.673], [2.779, -8.059, 5.672], [10.211, -8.059, 5.672], [6.495, -14.495, 5.672], [6.495, -11.248, 5.672], [2.78, -4.812, 5.672], [10.211, -17.684, 5.672], [4.559, -12.871, 5.5], [0.844, -6.435, 5.5], [8.275, -6.435, 5.5], [1.438, -10.383, 5.5], [8.869, -10.383, 5.5], [5.153, -3.947, 5.5], [5.153, -8.924, 5.503], [1.437, -2.487, 5.503], [8.869, -15.36, 5.503], [3.716, -10.727, 6.614], [0.0, -4.291, 6.614], [7.432, -17.163, 6.614], [0.002, -8.58, 6.614], [7.434, -8.58, 6.614], [3.718, -15.016, 6.614], [5.597, -12.871, 8.087], [1.881, -6.435, 8.087], [9.313, -6.435, 8.087], [0.918, -11.282, 8.088], [8.35, -11.282, 8.088], [4.634, -4.845, 8.088], [4.635, -8.026, 8.089], [0.919, -1.59, 8.089], [8.351, -14.462, 8.089], [2.946, -12.872, 8.052], [10.378, -12.872, 8.052], [6.662, -6.436, 8.052], [2.244, -8.986, 8.053], [9.676, -8.986, 8.053], [5.96, -15.422, 8.053], [5.96, -10.321, 8.052], [2.244, -3.885, 8.052], [9.676, -16.757, 8.052], [-0.0, -8.581, 9.327], [7.432, -8.581, 9.327], [3.716, -2.145, 9.327], [3.716, -10.727, 9.327], [-0.0, -4.291, 9.327], [7.432, -4.291, 9.327], [1.864, -12.872, 10.634], [9.279, -12.872, 10.631], [5.562, -6.437, 10.576], [2.796, -8.033, 10.577], [10.219, -8.047, 10.633], [6.511, -14.47, 10.63], [6.511, -11.275, 10.638], [2.794, -4.836, 10.577], [10.216, -17.694, 10.636], [4.523, -12.871, 10.624], [0.774, -6.435, 10.619], [8.22, -6.436, 10.638], [1.465, -10.335, 10.639], [8.888, -10.349, 10.624], [5.188, -3.887, 10.622], [5.188, -8.987, 10.624], [1.465, -2.535, 10.637], [8.888, -15.393, 10.62], [3.715, -10.773, 11.959], [11.11, -10.699, 11.954], [7.475, -4.267, 11.954], [-0.041, -8.603, 11.955], [7.469, -8.603, 11.957], [3.713, -14.968, 11.954], [5.579, -12.871, 13.192], [1.881, -6.435, 13.023], [9.275, -6.432, 13.101], [0.937, -11.246, 13.104], [8.358, -11.264, 13.188], [4.637, -4.845, 13.027], [4.635, -8.026, 13.032], [0.938, -1.621, 13.099], [8.354, -14.464, 13.167], [2.95, -12.871, 13.308], [10.405, -12.867, 13.11], [6.68, -6.434, 12.995], [2.236, -8.999, 12.996], [9.672, -8.988, 13.303], [5.948, -15.443, 13.107], [5.946, -10.301, 13.118], [2.235, -3.868, 12.992], [9.67, -16.745, 13.308], [11.242, -14.837, 14.635], [7.226, -8.586, 14.64], [3.819, -2.315, 14.626], [3.823, -10.55, 14.64], [0.098, -4.453, 14.628], [7.239, -4.29, 14.631], [5.139, -8.951, 17.024], [6.515, -11.276, 15.74], [13.968, -11.314, 15.453], [6.538, -14.429, 15.702], [11.929, -12.815, 16.961], [8.547, -19.305, 16.226], [12.457, -17.052, 16.205], [12.453, -21.562, 16.226], [2.807, -7.989, 15.468], [3.769, -12.87, 16.251], [9.239, -12.867, 15.683], [5.194, -16.78, 16.904], [9.273, -16.057, 16.253], [5.514, -19.323, 15.459], [11.148, -19.309, 15.204], [9.267, -22.562, 16.257], [3.725, -6.622, 19.387], [3.711, -10.032, 19.471], [9.24, -9.806, 19.266], [3.779, -13.132, 19.27], [9.308, -13.078, 19.311], [3.657, -16.369, 19.445], [9.347, -16.216, 19.262], [9.299, -19.505, 19.112], [6.532, -20.699, 19.459], [6.592, -11.236, 19.274], [11.99, -23.935, 19.445], [6.532, -14.36, 19.25], [12.2, -14.505, 19.427], [6.658, -17.574, 19.44], [12.073, -17.599, 19.102], [12.165, -20.828, 19.124], [6.529, -8.508, 22.33], [6.529, -11.726, 22.33], [12.103, -11.726, 22.33], [6.529, -14.944, 22.33], [12.103, -14.944, 22.33], [6.529, -18.163, 22.33], [12.103, -18.163, 22.33], [12.103, -21.381, 22.33], [3.742, -9.313, 22.33], [3.742, -12.531, 22.33], [9.316, -12.531, 22.33], [3.742, -15.749, 22.33], [9.316, -15.749, 22.33], [3.742, -18.967, 22.33], [9.316, -18.967, 22.33], [9.316, -22.185, 22.33], [3.742, -6.899, 25.264], [3.742, -10.117, 25.264], [9.316, -10.117, 25.264], [3.742, -13.336, 25.264], [9.316, -13.336, 25.264], [3.742, -16.554, 25.264], [9.316, -16.554, 25.264], [9.316, -19.772, 25.264], [6.529, -20.576, 25.264], [6.529, -10.922, 25.264], [12.102, -23.794, 25.264], [6.529, -14.14, 25.264], [12.102, -14.14, 25.264], [6.529, -17.358, 25.264], [12.102, -17.358, 25.264], [12.102, -20.576, 25.264]]}, "structure_relaxed_by_DFT": {"cell_angstrom": [[0.0, -12.872, 0.0], [11.148, -6.436, 0.0], [0.0, 0.0, 30.764]], "elements": ["Ti", "Ti", "Ti", "Ti", "Ti", "Ti", "Ti", "Ti", "Ti", "Si", "Si", "Si", "Si", "Si", "Si", "Si", "Si", "Si", "Ti", "Ti", "Ti", "Ti", "Ti", "Ti", "Ti", "Ti", "Ti", "Ti", "Ti", "Ti", "Ti", "Ti", "Ti", "Si", "Si", "Si", "Si", "Si", "Si", "Si", "Si", "Si", "Ti", "Ti", "Ti", "Ti", "Ti", "Ti", "Ti", "Ti", "Ti", "Ti", "Ti", "Ti", "Ti", "Ti", "Ti", "Si", "Si", "Si", "Si", "Si", "Si", "Si", "Si", "Si", "Ti", "Ti", "Ti", "Ti", "Ti", "Ti", "Ti", "Ti", "Ti", "Ti", "Ti", "Ti", "Ti", "Ti", "Ti", "Si", "Si", "Si", "Si", "Si", "Si", "Si", "Si", "Si", "Ti", "Ti", "Ti", "Ti", "Ti", "Ti", "Sn", "Sn", "Sn", "Sn", "Sn", "Sn", "Sn", "Sn", "Sn", "Sn", "Sn", "Sn", "Sn", "Sn", "Sn", "Sn", "Sn", "Sn", "Sn", "Sn", "Sn", "Sn", "Sn", "Sn", "Sn", "Sn", "Sn", "Sn", "Sn", "Sn", "Sn", "Sn", "Sn", "Sn", "Sn", "Sn", "Sn", "Sn", "Sn", "Sn", "Sn", "Sn", "Sn", "Sn", "Sn", "Sn", "Sn", "Sn", "Sn", "Sn", "Sn", "Sn", "Sn", "Sn", "Sn", "Sn", "Sn", "Sn", "Sn", "Sn", "Sn", "Sn", "Sn", "Sn"], "positions_angstrom": [[1.872, -12.871, 5.673], [9.304, -12.871, 5.673], [5.588, -6.435, 5.673], [2.779, -8.059, 5.672], [10.211, -8.059, 5.672], [6.495, -14.495, 5.672], [6.495, -11.248, 5.672], [2.78, -4.812, 5.672], [10.211, -17.684, 5.672], [4.559, -12.871, 5.5], [0.844, -6.435, 5.5], [8.275, -6.435, 5.5], [1.438, -10.383, 5.5], [8.869, -10.383, 5.5], [5.153, -3.947, 5.5], [5.153, -8.924, 5.503], [1.437, -2.487, 5.503], [8.869, -15.36, 5.503], [3.716, -10.727, 6.614], [0.0, -4.291, 6.614], [7.432, -17.163, 6.614], [0.002, -8.58, 6.614], [7.434, -8.58, 6.614], [3.718, -15.016, 6.614], [5.597, -12.871, 8.087], [1.881, -6.435, 8.087], [9.313, -6.435, 8.087], [0.918, -11.282, 8.088], [8.35, -11.282, 8.088], [4.634, -4.845, 8.088], [4.635, -8.026, 8.089], [0.919, -1.59, 8.089], [8.351, -14.462, 8.089], [2.946, -12.872, 8.052], [10.378, -12.872, 8.052], [6.662, -6.436, 8.052], [2.244, -8.986, 8.053], [9.676, -8.986, 8.053], [5.96, -15.422, 8.053], [5.96, -10.321, 8.052], [2.244, -3.885, 8.052], [9.676, -16.757, 8.052], [0.0, -8.581, 9.327], [7.432, -8.581, 9.327], [3.716, -2.145, 9.327], [3.716, -10.727, 9.327], [0.0, -4.291, 9.327], [7.432, -4.291, 9.327], [1.858, -12.872, 10.608], [9.273, -12.871, 10.604], [5.547, -6.434, 10.558], [2.801, -8.019, 10.56], [10.221, -8.043, 10.607], [6.515, -14.464, 10.605], [6.511, -11.273, 10.604], [2.804, -4.852, 10.554], [10.222, -17.703, 10.608], [4.518, -12.87, 10.598], [0.759, -6.436, 10.61], [8.205, -6.437, 10.632], [1.474, -10.323, 10.636], [8.89, -10.346, 10.594], [5.197, -3.874, 10.612], [5.193, -8.994, 10.613], [1.474, -2.549, 10.634], [8.893, -15.398, 10.596], [3.717, -10.78, 11.948], [11.099, -10.698, 11.941], [7.485, -4.264, 11.942], [-0.043, -8.608, 11.945], [7.479, -8.609, 11.944], [3.72, -14.96, 11.942], [5.588, -12.874, 13.091], [1.879, -6.436, 12.984], [9.263, -6.437, 13.048], [0.949, -11.237, 13.058], [8.357, -11.272, 13.076], [4.638, -4.844, 12.987], [4.636, -8.026, 12.992], [0.945, -1.631, 13.046], [8.364, -14.478, 13.09], [2.936, -12.872, 13.33], [10.41, -12.869, 13.086], [6.674, -6.434, 12.981], [2.243, -8.993, 12.992], [9.682, -8.974, 13.326], [5.95, -15.451, 13.085], [5.945, -10.295, 13.096], [2.237, -3.873, 12.973], [9.687, -16.77, 13.329], [11.267, -14.813, 14.606], [7.207, -8.566, 14.608], [3.823, -2.347, 14.592], [3.826, -10.526, 14.618], [0.117, -4.472, 14.602], [7.213, -4.306, 14.602], [5.178, -9.015, 17.039], [6.531, -11.29, 15.664], [13.968, -11.338, 15.43], [6.546, -14.415, 15.661], [11.863, -12.814, 16.977], [8.561, -19.309, 16.199], [12.441, -17.068, 16.164], [12.453, -21.55, 16.189], [2.813, -7.979, 15.467], [3.746, -12.883, 16.232], [9.219, -12.864, 15.638], [5.211, -16.744, 16.9], [9.287, -16.074, 16.222], [5.497, -19.328, 15.446], [11.144, -19.318, 15.133], [9.278, -22.537, 16.236], [3.72, -6.656, 19.317], [3.696, -10.079, 19.418], [9.21, -9.787, 19.227], [3.787, -13.151, 19.231], [9.32, -13.056, 19.208], [3.66, -16.422, 19.394], [9.325, -16.181, 19.228], [9.319, -19.508, 19.067], [6.543, -20.683, 19.402], [6.589, -11.25, 19.199], [11.958, -23.895, 19.393], [6.524, -14.373, 19.108], [12.188, -14.507, 19.377], [6.664, -17.58, 19.379], [12.038, -17.561, 19.038], [12.183, -20.825, 19.06], [6.527, -8.507, 22.281], [6.527, -11.725, 22.281], [12.1, -11.725, 22.281], [6.527, -14.943, 22.281], [12.1, -14.943, 22.281], [6.527, -18.161, 22.281], [12.1, -18.161, 22.281], [12.1, -21.379, 22.281], [3.74, -9.312, 22.281], [3.74, -12.53, 22.281], [9.314, -12.53, 22.281], [3.74, -15.748, 22.281], [9.314, -15.748, 22.281], [3.74, -18.966, 22.281], [9.314, -18.966, 22.281], [9.314, -22.184, 22.281], [3.74, -6.898, 25.214], [3.74, -10.116, 25.214], [9.314, -10.116, 25.214], [3.74, -13.334, 25.214], [9.314, -13.334, 25.214], [3.74, -16.552, 25.214], [9.314, -16.552, 25.214], [9.314, -19.77, 25.214], [6.526, -20.575, 25.214], [6.526, -10.921, 25.214], [12.1, -23.793, 25.214], [6.526, -14.139, 25.214], [12.1, -14.139, 25.214], [6.526, -17.357, 25.214], [12.1, -17.357, 25.214], [12.1, -20.575, 25.214]]}, "work_of_adhesion_is_capped": "The calculated work to part is larger than the metal's own work of cohesion, so the work of adhesion is the latter. The work to part is the interface's, and a margin of under about 0.1 J/m² doesn't settle which would break first.", "notes_on_the_results": {"warnings": ["The first layer's atoms have moved sideways against one another by 1.3 Å in rms, so that layer has turned or rearranged under the rest of the film, and the results are for that structure. In PET-MAD this placing takes 2.16 J/m² to part, against a median of 2.06 for all 16.", "The first layer has been pulled out of shape. For 4 of its 16 Sn, the nearest atom of the film's other layers is 4.17 to 4.33 Å away, against 3.04 Å as it was laid. Parting the film just behind that layer wasn't calculated.", "Relaxed from where they part, the two sides would give 2.56 J/m². The work to part is less, since a side lies lower when it's relaxed as it was first made.", "In every placing that PET-MAD tried, some atom left its layer, so this interface is not abrupt."]}, "run_times": ["search of a film's placings with PET-MAD (160 atoms): 263 s on 16 vCPUs (Intel Xeon).", "r²SCAN+rVV10 relaxation of a slab (160 atoms): 474 s on 60 vCPUs (AMD EPYC).", "r²SCAN+rVV10 relaxation of a slab, 5 runs (64 to 96 atoms): 99 to 2,214 s each on 16 vCPUs (AMD EPYC, Intel Xeon)."]}